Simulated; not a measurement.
{"fragment": "AlH3F", "formula": "AlH3F", "face": "Pt(111)", "about": "Part of a network of reactions for the thermal atomic layer deposition of Pt on itself. The slab was cut from the crystal at rev-vdW-DF2's lattice (a = 3.954 Å), and is 6.8 Å thick, with its lowest 50% of atoms held. In rev-vdW-DF2's tests of this slab with Cl, CO and an adatom, a finer k-mesh than the energies' moved an energy of adsorption by up to 0.02 eV (1.5%), a wider cell (where the site was the same) by 0.03 eV (1.7%), and more held layers by 0.04 eV (2.7%), where the percentages are of those energies' mean size.", "method": "Plane-wave PAW DFT. rev-vdW-DF2 made the structures and vibrations, from starts that learned potentials proposed, and r²SCAN+rVV10, optB88-vdW and RPBE are single points on those structures. optB88-vdW is close kin to rev-vdW-DF2, so their agreement shows little, and RPBE has no dispersion, so it binds large fragments too weakly. A star marks what is adsorbed. Each fragment is alone in its cell on a clean face, where a film that grows is crowded and rough. Energies are electronic, with no zero-point energy unless they say so. The slab is Pt76, with its lowest 38 atoms held, in a cell of 1.29 nm² by 22.5 Å, with a dipole correction. Its k-mesh is 2×2 shifted for structures and 3×3 shifted for energies, which are extrapolated from a Gaussian smearing of 0.2 eV. Each energy had a search for lower electronic states. rev-vdW-DF2's also tested for a magnet, and the other methods have spin only where it found one. Free molecules and solids were relaxed in rev-vdW-DF2 too, in cells and meshes of their own, and each method has one cutoff for them and the slab. Atoms count as bonded within 1.22 times the sum of their covalent radii plus 0.1 Å, and hollows of different stacking aren't told apart. Wavenumbers are with the slab held still, so by the reduced mass the stretch of a bond to one of its atoms is too low, by up to about half where that atom is much the lighter.", "search": "The learned potential PET-MAD relaxed 40 starts, which were made by docking it at random sites. Another learned potential relaxed 96 more starts. DFT relaxed 2 of the proposed structures.", "known_errors": ["Against 9 binding energies of H, O and small molecules on Ru, Rh and Ir, derived from measurements, the mean absolute error was 0.33 eV (29% of the mean size) in rev-vdW-DF2, 0.49 (43%) in r²SCAN+rVV10, 0.33 (29%) in optB88-vdW and 0.29 (25%) in RPBE. In rev-vdW-DF2, all of them were too strong. RPBE's error is mostly that of NH₃ and two alkanes, which it binds too weakly or not at all. In rev-vdW-DF2, 7 differences between them of over 0.2 eV (0.61 on average) were 25% off, and 100% had the right sign. So rev-vdW-DF2 missed our pass mark (0.2 eV and 25%, with differences under 50% off and 85% right in sign). Trends between faces are barely tested. No measured case had a halogen, a precursor or a large ligand, or was on Mo or a compound.", "In all 26 whole reactions that were checked against tabulated enthalpies (of metal halides, carbonyls and RuO₄), all four methods put the way from the gaseous precursor to the film too far uphill, by a mean 1.6 to 1.9 eV a molecule (47% to 57% of the mean size). Their spread doesn't show this error, and how it's shared among the steps is unknown.", "A random 75 early fragments were searched again, about three times as hard and from another seed. In rev-vdW-DF2 that found a state over 0.1 eV lower (3% of a mean formation energy) in 6 of them, by at most 0.8 eV. The larger ones among them had had about 50 to 65 starts on PET-MAD, where later ones have 112."], "first_starts_that_became_something_else_on_PET-MAD": {"AlF* + 3 H*": 22, "AlHF* + 2 H*": 16, "AlF* + H2* + H*": 2}, "outcome": "No minimum was found in which it stays whole. In rev-vdW-DF2 the lowest of its starts relaxed to AlF* + 3 H*.", "doubts": ["Some of these results are doubtful; see the notes after them."], "notes_on_the_results": {"doubts": ["It has a pose in rev-vdW-DF2 that counts as broken, though its Al–H distance is only 2.28 Å, so whether it stays whole depends on where a bond is taken to end."]}, "run_times": ["a search for a fragment's poses with the learned potential PET-MAD (81 atoms): 189 s on 16 vCPUs (AMD EPYC).", "relaxations with a learned potential, and not DFT (81 atoms): 19 s on one shared H100.", "rev-vdW-DF2 relaxation of a slab, 3 runs (76 to 81 atoms): 85 to 144 s each on 16 vCPUs (AMD EPYC, Intel Xeon).", "rev-vdW-DF2 single point on a slab, with a search for lower electronic states, 2 runs (76 atoms): 46 to 482 s each on 16 vCPUs (AMD EPYC, Intel Xeon).", "r²SCAN+rVV10 single point on a slab, with a search for lower electronic states (76 atoms): 208 s on 16 vCPUs (AMD EPYC).", "optB88-vdW single point on a slab, with a search for lower electronic states (76 atoms): 71 s on 16 vCPUs (AMD EPYC).", "RPBE single point on a slab, with a search for lower electronic states (76 atoms): 78 s on 16 vCPUs (AMD EPYC)."]}